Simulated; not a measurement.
{"formula": "Gd2FeC2", "space_group": "C2/m", "property": "relaxed structure and formation energy", "method": {"name": "r²SCAN", "program": "dft", "known_error": "On magnetic metals in our tests, it missed measured formation enthalpies by 0.08 eV per atom and volumes by 2% on average. Its competing phases and elements may have used any of our builds. Put on one zero, their energies agreed within 0.13 meV per atom in nine of ten, but about one magnetic run in fifty ended in another state."}, "notes": ["A learned potential took the relaxation's first steps, and DFT finished it. No distortion of lower symmetry was looked for, except any that an order of spins or orbitals brings, so the crystal may be unstable against one.", "The hull is built from a list of measured and predicted phases of these elements, in the same method. Most of those were relaxed by a learned potential and then loosely by DFT, which in a few left the potential's cell as it was.", "In our tests the cohesive energies of 22 transition metals missed by 0.4 eV per atom on average, and a compound carries its elements' errors in proportion.", "The states at the Fermi level are averaged over about 0.1 eV.", "A label such as Gd1 counts that element's sites, in the structure's order.", "Our list of phases has no other structure of this formula, so none was compared.", "r²SCAN puts the magnetic metals Cr, Fe and Co too low in energy beside many of their compounds, so one that has been made can seem unstable, most of all where that element is among its competing phases. In our tests, the formation energies of CoSb, Co₂P, Zr₂Co, HfCo₂, FeGe, FeSi and Cr₃Si lay about 0.1 to 0.2 eV per atom above measured ones, but those of Pt's alloys with Cr or Fe (CrPt₃, FePt, FePt₃ and Fe₃Pt) lay about as far below.", "A non-collinear magnetic order, of which none was calculated, may be lower.", "r²SCAN can give a metal moments that are too large, or that the real one lacks, and can choose the wrong order."], "caution": "Some of these results are doubtful; see the notes after them.", "values": {"formation_energy_eV_per_atom": -0.264, "energy_above_hull_meV_per_atom": 28, "cohesive_energy_eV_per_atom": 5.85, "band_gap_eV": 0.0, "states_at_fermi_level_per_eV_per_atom": 0.48, "unenhanced_sommerfeld_coefficient_mJ_per_K2_per_mol_of_atoms": 1.12, "density_g_per_cm3": 8.08, "volume_Å3_per_atom": 16.22, "magnetic_order": "antiferromagnetic", "kind_of_order_is_decided_in_this_method": true, "net_moment_μB_per_formula_unit": 0.0, "dimensions_of_bonding": 3, "is_polar": false, "nearest_neighbours_Å": {"Fe–C": 1.87, "Gd–C": 2.4}, "neighbours": {"Gd1": "4 C (1 at 2.40, 1 at 2.52 and 2 at 2.60 Å), 5 Fe (2 at 3.26, 1 at 3.37 and 2 at 3.40 Å) and 8 Gd at 3.43 to 3.61 Å", "Gd2": "5 C at 2.48 to 2.69 Å, 3 Fe (1 at 3.00 and 2 at 3.19 Å) and 9 Gd at 3.47 to 3.68 Å", "Fe": "3 C (1 at 1.87, 1 at 1.88 and 1 at 1.91 Å), 1 Fe at 2.44 Å and 8 Gd at 3.00 to 3.40 Å", "C1": "1 Fe at 1.87 Å and 5 Gd at 2.40 to 2.59 Å", "C2": "2 Fe at 1.88 and 1.91 Å (80° apart) and 4 Gd (1 at 2.48, 2 at 2.60 and 1 at 2.69 Å)"}, "lowest_mixture_of_other_formulas": [{"formula": "Gd4C5", "space_group": "Pbam", "share_of_atoms": 0.6, "formation_energy_eV_per_atom": -0.376, "structure_is_by_analogy": true}, {"formula": "Gd2C", "space_group": "R-3m", "share_of_atoms": 0.2, "formation_energy_eV_per_atom": -0.334, "structure_is_from": "the Materials Project"}, {"formula": "Fe", "share_of_atoms": 0.2}], "energy_above_that_mixture_meV_per_atom": 28}, "structure": {"cell": {"a": 10.978, "b": 5.151, "c": 6.701, "beta": 121.11}, "sites": [["Gd", "4i", 0.0394, 0, 0.2835], ["Gd", "4i", 0.3168, 0, 0.8841], ["Fe", "4i", 0.3708, 0, 0.3711], ["C", "4i", 0.185, 0, 0.1124], ["C", "4i", 0.4859, 0, 0.7032]], "relaxed_in": "r²SCAN", "before_relaxation": {"source": "a calculated one, made by putting other elements into a structure from the Materials Project or the Crystallography Open Database and relaxing it with the learned potential PET-OMat", "space_group": "C2/m", "cell": {"a": 10.923, "b": 5.114, "c": 6.723, "beta": 121.62}, "sites": [["Gd", "4i", 0.0403, 0, 0.2851], ["Gd", "4i", 0.3165, 0, 0.8864], ["Fe", "4i", 0.3712, 0, 0.3699], ["C", "4i", 0.1851, 0, 0.1112], ["C", "4i", 0.4845, 0, 0.6982]]}}, "notes_on_the_results": {"notes": ["Through its 4 C, Gd1 shares edges with 5 Gd, and corners with 4 Gd (Gd–C–Gd 85 to 174°) and 6 Fe. Through its 5 C, Gd2 shares edges with 7 Gd and 1 Fe, and corners with 4 Gd (Gd–C–Gd 85 to 178°) and 5 Fe. Through its 3 C, Fe shares edges with 1 Gd and 1 Fe, and corners with 11 Gd.", "The formation energy is relative to ferromagnetic hcp Gd, ferromagnetic bcc Fe and graphite.", "In its magnetic order, a distortion shifts atoms by up to 0.02 Å, which is averaged out in the structure that is given."]}, "run_times": {"relaxation_and_ground_state": ["r²SCAN single point, 2 runs (10 atoms, 60 k-points, spin-polarised): 25 to 31 s each on 4 vCPUs (Intel Xeon).", "r²SCAN single point, 78 runs (spin-polarised): from 8 s (10 atoms, 192 k-points, light settings) to 93 s (20 atoms, 288 k-points) on 16 vCPUs, summing to 33 min.", "r²SCAN relaxation, 14 runs (spin-polarised): from 26 s (10 atoms, 240 k-points, 6 steps) to 90 s (40 atoms, 60 k-points, 6 steps) on 16 vCPUs, summing to 15 min.", "r²SCAN single point with band energies (20 atoms, 288 k-points, bands at 234 k-points, spin-polarised): 3.4 min on 16 vCPUs (Intel Xeon).", "Together these used 14 vCPU-hours."]}}